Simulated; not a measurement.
{"material": "amorphous Hf₇₆Ti₂₄ oxide", "nominal_atomic_percent": {"Hf": 25.33, "O": 66.67, "Ti": 8.0}, "how_its_cells_were_made": "The learned potential PET-MAD-S 1.6 cooled 6 melts of about 100 atoms (starting temperature 4100 to 4500 K) at 90 to 99 K/ps, with its pressure corrected to DFT's, to 45% of their starting temperature, and then to 300 K in a few ps. VASP, in r²SCAN+rVV10 without spin, then relaxed each glass's atoms and volume at 0 K. Springs kept the hot anions from pairing. So fast a quench leaves more disorder than a real glass has, and the composition may really crystallise or unmix.", "cell": "Number 5 of 6. One cell's values scatter about the glass's.", "atoms_in_the_cell": {"Hf": 25, "O": 66, "Ti": 8}, "structure": {"method": "A learned potential's quench, last relaxed in r²SCAN+rVV10 by our DFT code.", "cubic_cell_side_angstrom": 10.656, "positions_angstrom": {"Hf": [[9.98, 5.96, 4.52], [2.8, 9.14, 7.17], [2.37, 1.73, 9.17], [6.85, 8.4, 1.24], [4.86, 5.69, 2.81], [2.68, 1.29, 5.85], [4.76, 2.89, 0.63], [6.58, 0.58, 2.81], [2.35, 5.26, 10.21], [10.32, 1.75, 3.36], [8.59, 3.28, 5.87], [4.59, 8.57, 4.41], [10.14, 5.24, 8.4], [5.25, 10.21, 9.85], [6.29, 1.19, 6.52], [1.75, 6.83, 2.81], [10.1, 3.17, 0.53], [10.19, 0.19, 10.25], [1.02, 9.56, 4.29], [10.08, 7.02, 0.51], [5.24, 7.15, 8.52], [5.23, 4.21, 5.83], [3.0, 0.12, 1.92], [1.74, 4.35, 6.25], [2.2, 8.67, 10.21]], "O": [[5.53, 7.69, 2.46], [4.27, 7.97, 6.45], [9.37, 3.53, 7.71], [2.04, 2.86, 4.75], [1.48, 0.7, 3.34], [3.52, 7.0, 3.8], [0.76, 7.63, 4.55], [9.24, 4.01, 3.99], [8.3, 5.37, 5.95], [6.42, 3.22, 10.16], [4.15, 4.1, 3.85], [8.55, 9.66, 9.61], [4.63, 10.43, 3.09], [4.13, 1.19, 10.33], [8.79, 1.83, 9.9], [0.18, 5.13, 10.54], [6.03, 0.22, 8.15], [0.67, 2.39, 9.87], [2.74, 5.17, 1.91], [1.1, 10.45, 6.13], [4.54, 2.07, 5.89], [6.83, 5.15, 2.45], [10.37, 6.52, 2.45], [0.62, 3.25, 2.26], [3.13, 0.42, 7.69], [3.22, 2.24, 1.99], [7.77, 9.44, 2.8], [3.96, 8.97, 8.82], [9.81, 10.32, 4.27], [6.07, 8.36, 10.04], [8.39, 3.71, 1.37], [3.13, 9.86, 5.12], [10.1, 1.17, 1.35], [1.47, 4.97, 8.38], [7.11, 7.83, 7.59], [5.88, 5.73, 7.12], [8.68, 7.51, 4.71], [6.47, 8.35, 5.06], [0.05, 5.53, 6.39], [6.41, 10.46, 0.91], [0.04, 8.91, 0.27], [1.36, 5.16, 4.16], [9.02, 9.44, 6.61], [6.32, 5.92, 9.7], [6.64, 3.13, 7.31], [8.55, 4.54, 9.72], [8.29, 1.68, 3.17], [5.86, 5.81, 4.68], [3.51, 4.92, 6.44], [1.72, 0.09, 10.43], [3.78, 9.41, 0.64], [9.59, 7.1, 8.96], [2.04, 8.97, 2.58], [3.54, 6.59, 9.49], [10.25, 2.04, 5.43], [10.58, 0.46, 8.27], [6.77, 0.12, 4.85], [6.02, 2.43, 2.22], [1.95, 2.56, 7.27], [3.22, 3.47, 9.96], [8.1, 6.89, 0.82], [1.66, 7.03, 0.65], [8.29, 1.37, 6.78], [6.83, 3.14, 4.81], [5.02, 4.86, 0.92], [1.45, 8.42, 8.38]], "Ti": [[7.01, 5.02, 0.35], [9.97, 0.46, 6.63], [6.97, 6.67, 5.91], [8.15, 9.26, 4.63], [8.63, 8.57, 8.24], [2.42, 3.65, 3.08], [7.84, 3.0, 8.92], [7.54, 3.53, 2.98]]}}, "density": {"method": "The volume that VASP's r²SCAN+rVV10 gave after the learned potential's quench.", "known_error": "It was 4% from the measured density (root mean square) in 45 oxide glasses and dense films.", "g_per_cm3": 8.1}, "thermal_conductivity": {"method": "Calculated by the harmonic theory of Allen and Feldman, in r²SCAN+rVV10 without spin, by our plane-wave PAW DFT code. That relaxed the cell's atoms again at its volume, to 0.003 eV/Å, and found its force constants by perturbation theory, at 500 eV and Γ. They were interpolated to 4×4×4 wavevectors, with the long-ranged forces of the Born charges. A mode's diffusivity sums its couplings to the others by the heat flux, and we gave that sum's delta function a Gaussian's standard deviation of 1.1 meV, which is four spacings of the lower half of the modes. The modes have Bose–Einstein statistics, and the structure is frozen at every temperature. Anharmonicity, the long free paths of sound waves, any electrons' heat and a film's interfaces are left out.", "known_error": "It usually reads low, and it failed its check on films. For about 55 bulk oxide glasses at room temperature, it gave a median 0.8 of the measured value, and 0.65 to 1.1 for eight in ten. About a quarter of those were measured as diffusivities, which we multiplied by our own heat capacities. For 19 oxide and nitride films the median was 0.8 too, but that range was 0.5 to 1.6, and it predicted the changes between one laboratory's films no better than assuming none. In–Zn and In–Ga–Zn oxides read 0.45 to 0.75, and no oxide of Hf or Zr could be checked. Other temperatures are nearly unchecked, and the cold values can be much lower still, as Si₃N₄'s was at 100 K.", "at_300_k_w_per_m_k": 0.871, "along_x_y_and_z_at_300_k_w_per_m_k": [0.831, 0.885, 0.897], "by_temperature_w_per_m_k": {"100 K": 0.414, "150 K": 0.58, "200 K": 0.708, "250 K": 0.803, "300 K": 0.871, "400 K": 0.958, "500 K": 1.01, "600 K": 1.04}}, "dielectric_response": {"method": "Perturbation theory in r²SCAN+rVV10 by our DFT code, on a shifted 2×2×2 mesh, with the ions' part from the harmonic modes at Γ. One soft mode can dominate that part in a cell.", "known_error": "These weren't themselves checked against measurements. In 356 oxide cells both constants were a median 2% above those of a method in VASP, whose static constant erred by about 25% against measured oxides. That one was 1.6 to 1.8 times too high for five of nine films with much La or Zr, and only 0.4 to 0.6 of the four highest measured constants, those of Nb₂O₅, SrTa₂O₆, LaLuO₃ and a bismuth borate.", "electronic_dielectric_constant": 4.64, "static_dielectric_constant": 24.3, "mean_born_charges_e": {"Hf": 5.13, "O": -2.55, "Ti": 5.01}}, "run_times": ["r²SCAN+rVV10 relaxation, perturbation theory with a field and Allen–Feldman sums in our DFT code (99 atoms): 861 s on 16 vCPUs (AMD EPYC)."]}